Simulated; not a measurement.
{"formula": "BaIn2", "space_group": "Imma", "property": "relaxed structure and formation energy", "method": {"name": "r²SCAN", "program": "dft", "known_error": "On alloys and other crystals with few anions or none in our tests, it missed measured formation enthalpies by 0.05 eV per atom and volumes by 1.5% on average."}, "notes": ["A learned potential took the relaxation's first steps, and DFT finished it. No distortion of lower symmetry was looked for, except any that an order of spins or orbitals brings, so the crystal may be unstable against one.", "The hull is built from a list of measured and predicted phases of these elements, in the same method. Most of those were relaxed by a learned potential and then loosely by DFT, which in a few left the potential's cell as it was.", "The states at the Fermi level are averaged over about 0.1 eV.", "The formation energy is relative to bcc Ba and tetragonal In."], "values": {"formation_energy_eV_per_atom": -0.656, "energy_above_hull_meV_per_atom": 0, "cohesive_energy_eV_per_atom": 2.93, "band_gap_eV": 0.0, "states_at_fermi_level_per_eV_per_atom": 0.19, "unenhanced_sommerfeld_coefficient_mJ_per_K2_per_mol_of_atoms": 0.44, "density_g_per_cm3": 6.23, "volume_Å3_per_atom": 32.6, "magnetic_order": "none", "dimensions_of_bonding": 3, "is_polar": false, "nearest_neighbours_Å": {"In–In": 3.01, "Ba–In": 3.56}, "neighbours": {"Ba": "12 In at 3.56 to 3.93 Å and 4 Ba (2 at 4.37 and 2 at 4.38 Å)", "In": "4 In (1 at 3.01, 2 at 3.05 and 1 at 3.12 Å) and 6 Ba at 3.56 to 3.93 Å"}, "lowest_mixture_of_other_formulas": [{"formula": "Ba7In13", "space_group": "P-3m1", "share_of_atoms": 0.889, "formation_energy_eV_per_atom": -0.59, "structure_is_by_analogy": true}, {"formula": "BaIn4", "space_group": "I4/mmm", "share_of_atoms": 0.111, "formation_energy_eV_per_atom": -0.513, "structure_is_from": "the Materials Project"}], "energy_above_that_mixture_meV_per_atom": -74}, "structure": {"cell": {"a": 5.282, "b": 8.609, "c": 8.602}, "sites": [["Ba", "4e", 0, 0.25, 0.0479], ["In", "8h", 0, 0.0686, 0.661]], "relaxed_in": "r²SCAN", "before_relaxation": {"source": "a calculated one from the Materials Project", "space_group": "Imma", "cell": {"a": 5.294, "b": 8.632, "c": 8.633}, "sites": [["Ba", "4e", 0, 0.25, 0.0483], ["In", "8h", 0, 0.0685, 0.6605]]}}, "notes_on_the_results": {"notes": ["Learned potentials relaxed some other structures of this formula and put them higher, and DFT didn't calculate them, so one may still be lower. The nearest are in space groups P6_3/mmc, P6/mmm and Fd-3m, and are estimated to lie about 25, 55 and 80 meV per atom higher.", "The relaxed crystal is itself among the listed phases, one from the Materials Project, and the Materials Project or the COD lists a sample in its space group.", "No moments survive from a start with parallel spins.", "Its electrons could fill whole bands, but these overlap the next by at least 0.79 eV."]}, "run_times": {"relaxation_and_ground_state": ["r²SCAN single point, 4 runs (6 atoms): from 7 s (160 k-points, light settings) to 16 s (160 k-points, spin-polarised, light settings) on 4 vCPUs (AMD EPYC), summing to 47 s.", "r²SCAN relaxation (6 atoms, 180 k-points, 5 steps): 29 s on 4 vCPUs (AMD EPYC).", "r²SCAN single point with band energies (6 atoms, 256 k-points, bands at 228 k-points): 8 s on 16 vCPUs (AMD EPYC).", "Together these used 7.2 vCPU-minutes."]}}